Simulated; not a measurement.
{"formula": "AlCrSe3", "space_group": "Cmc2_1", "property": "surface energy and band edges", "of": {"face": "(0 1 0)", "termination": "Se, with Se at 0.81 Å and Al at 1.05 Å beneath it as cut"}, "method": {"name": "r²SCAN+rVV10 on a slab, with HSE06 for the band edges that are marked so", "program": "dft", "known_error": "Magnets with a gap are untested, and on ten faces of other crystals ionisation energies were on average 0.8 eV too low in r²SCAN and 0.4 eV off in HSE06, and up to 1.7 and 1.1 too low."}, "notes": ["The slab was started in the crystal's magnetic order, and no other was tried at the face.", "Layers, chains or molecules can stay where the learned potential left them, with forces under the limit, so the outer atoms' moves are unsure.", "The moments are sizes, for each element's outermost atoms, however deep those lie. Each is within a sphere whose radius is about 0.4 of its atom's shortest bond, so a change in that bond at the face changes the value by that alone.", "The cut breaks no bond between nearest neighbours.", "The slab's atoms weren't shaken in DFT, so any distortion that orders the orbitals at the face may have been missed. In our tests with a U on six faces whose ions have a choice of orbitals, shaking lowered two surface energies, by 12 and 23%.", "The slab is bare and stoichiometric. A learned potential (PET-OMat) chose its cut and starting positions, from which r²SCAN+rVV10 relaxed it, with its middle held. A reconstruction may have been missed.", "The remaining notes are on the crystal's structure and ground state.", "Without a U, the gap in r²SCAN+rVV10 of a compound with moments on an open d shell can be several times too narrow.", "r²SCAN+rVV10 can choose the wrong magnetic order, or give one to a crystal that really has none."], "caution": "The crystal's structure or ground state is in some doubt; see the notes after the results.", "structure": {"cell": {"a": 3.771, "b": 19.368, "c": 6.14}, "sites": [["Al", "4a", 0, 0.1205, 0], ["Cr", "4a", 0, 0.329, 0.0694], ["Se", "4a", 0, 0.1082, 0.38], ["Se", "4a", 0, 0.2272, 0.7981], ["Se", "4a", 0, 0.4337, 0.3329]], "relaxed_in": "r²SCAN+rVV10", "starting_structure": "a calculated one, made by putting other elements into a structure from the Materials Project or the Crystallography Open Database and relaxing it with the learned potential PET-OMat", "slab": {"atoms": 30, "thickness_A": 29.1, "surface_cell": {"a": 3.77, "b": 6.14, "gamma": 90.0}}}, "values": {"surface_energy_J_per_m2": 0.15, "cleavage_energy_meV_per_A2": 18.8, "ionisation_energy_eV": 6.02, "electron_affinity_eV": 5.18, "ionisation_energy_hse06_eV": 6.2, "electron_affinity_hse06_eV": 4.96, "gap_at_face_eV": 0.84, "tensile_surface_stress_averaged_over_directions_N_per_m": 0.1, "outer_atoms_move_out_from_slab_middle_A": {"Se": 0.0}, "moment_within_spheres_of_topmost_atoms_μB": {"Cr": 2.93}, "their_moment_within_spheres_in_the_crystal_μB": {"Cr": 2.93}}, "ground_state": {"method": "r²SCAN+rVV10", "program": "dft", "energy_above_hull_meV_per_atom": 18, "magnetic_order": "ferromagnetic", "kind_of_order_is_decided_in_this_method": false}, "notes_on_the_results": {"notes": ["The remaining notes are on the crystal's structure and ground state.", "The crystal lies 18 meV per atom above another structure of this formula, one built by analogy with a form of GaCrSe₃, in space group Pnma.", "The magnetic order is undecided, since the lowest states are too close to rank with confidence.", "The gap depends on the order: in r²SCAN+rVV10 and on the same k-points, another state, with opposed spins and no net moment, has a gap that is 0.36 eV wider."]}, "run_times": {"this_property": ["The learned potential PET-OMat, first guess at the structure, which DFT may not use (10 atoms): 11 s on 4 vCPUs (AMD EPYC).", "The learned potential PET-OMat, screening and relaxations of candidate slabs (at most 96 atoms, 14 faces): 5.3 min on 16 vCPUs (AMD EPYC).", "r²SCAN+rVV10 relaxation in a fixed cell, 2 runs (24 k-points, spin-polarised, cell with vacuum): 30 s (20 atoms, 4 steps) and 41 s (30 atoms, 2 steps) on 16 vCPUs (AMD EPYC).", "r²SCAN+rVV10 single point, 3 runs (spin-polarised): from 25 s (20 atoms, 40 k-points, cell with vacuum) to 65 s (30 atoms, 40 k-points, cell with vacuum) on 16 vCPUs, summing to 2.1 min.", "r²SCAN+rVV10 single point (20 atoms, 15 k-points, spin-polarised, cell with vacuum): 49 s on 4 vCPUs (Intel Xeon).", "r²SCAN+rVV10 single point with band energies (30 atoms, 40 k-points, bands at 26 k-points, spin-polarised, cell with vacuum): 81 s on 16 vCPUs (AMD EPYC).", "r²SCAN+rVV10 single point with band energies, 2 runs (10 atoms, bands at 1 k-point, spin-polarised): 23 s (36 k-points) and 46 s (135 k-points) on 4 vCPUs (Intel Xeon).", "HSE06 single point with band energies, 2 runs (10 atoms, 36 k-points, bands at 4 k-points, spin-polarised): 28 to 52 s each on 16 vCPUs (AMD EPYC).", "PBEsol+U single point, 6 runs (10 atoms, 36 k-points, spin-polarised): 8 to 17 s each on 4 vCPUs, summing to 80 s.", "PBEsol+U search for the lowest filling of the orbitals (10 atoms, 36 k-points, spin-polarised, light settings): 16 s on 4 vCPUs (AMD EPYC 9R45).", "HSE06 single point (20 atoms, 15 k-points, spin-polarised, cell with vacuum): 95 s on 16 vCPUs (AMD EPYC).", "Together these used 3.7 vCPU-hours."]}}